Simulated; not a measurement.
{"formula": "C28H26FeN4O18", "space_group": "P-1", "property": "magnetic ground state among collinear orders", "method": {"name": "r²SCAN+rVV10", "program": "dft", "known_error": "On metals of V to Ni other than oxides and halides in our tests, it told rightly whether a magnet has a net moment or is an antiferromagnet in 82 of 96, made strong magnets' net moments 14% too large on average, and gave moments to 13 of 22 that have no magnetic order. Its competing phases and elements may have used any of our builds. Put on one zero, their energies agreed within 0.13 meV per atom in nine of ten, but about one magnetic run in fifty ended in another state."}, "notes": ["The moments are spins alone, and a site's is that within a sphere whose radius is about 0.4 of its atom's shortest bond.", "A label such as O1 counts that element's sites, in the structure's order.", "In our tests, without rVV10, r²SCAN made most magnetic metals' net moments too large, a few by over half. A weak moment can be several times too large, and even a large one may not be real.", "Without a U, r²SCAN+rVV10 can turn an insulating salt or complex with moments into a metal."], "caution": "Some of these results are doubtful; see the notes after them.", "values": {"magnetic_order": "ferromagnetic", "kind_of_order_is_decided_in_this_method": false, "net_moment_μB_per_formula_unit": 4.0, "magnetisation_T": 0.069, "site_moments_μB": {"Fe": 3.78, "O1": 0.06, "O3": 0.05}, "spin_polarisation_at_fermi_level_percent": -83, "whole_band_gap_of_the_insulating_spin_eV": 1.65, "list_of_orders": [{"order": "parallel spins", "energy_meV_per_magnetic_atom": 0}, {"order": "spins opposed in none of the Fe–Fe pairs at 6.55 Å, all at 9.99 Å and none at 10.76 Å", "energy_meV_per_magnetic_atom": 0.2}, {"order": "spins opposed in none of the Fe–Fe pairs at 6.55 Å, none at 9.99 Å and all at 10.76 Å", "energy_meV_per_magnetic_atom": 13.3}, {"order": "spins opposed in all of the Fe–Fe pairs at 6.55 Å, none at 9.99 Å and none at 10.76 Å", "energy_meV_per_magnetic_atom": 14.1}]}, "structure": {"cell": {"a": 6.552, "b": 9.988, "c": 10.762, "alpha": 101.89, "beta": 96.39, "gamma": 96.03}, "sites": [["N", "2i", 0.1416, 0.6043, 0.3231], ["N", "2i", 0.3472, 0.2977, 0.6383], ["H", "2i", 0.1102, 0.4992, 0.2792], ["H", "2i", 0.1235, 0.6641, 0.1503], ["H", "2i", 0.1667, 0.5531, 0.5004], ["H", "2i", 0.1819, 0.9124, 0.2525], ["H", "2i", 0.2312, 0.7941, 0.6195], ["H", "2i", 0.2629, -0.0106, 0.7085], ["H", "2i", 0.2518, 0.4632, 0.9608], ["H", "2i", 0.2708, 0.1069, 0.342], ["H", "2i", 0.3439, 0.2371, 0.8111], ["H", "2i", 0.3615, 0.8919, 0.0376], ["H", "2i", 0.3546, 0.3466, 0.46], ["H", "2i", 0.3832, 0.4034, 0.6814], ["H", "2i", 0.4019, 0.0574, 0.1078], ["Fe", "1a", 0, 0, 0], ["C", "2i", 0.0298, 0.2454, 0.1845], ["C", "2i", 0.1077, 0.2874, 0.065], ["C", "2i", 0.1458, 0.7008, 0.253], ["C", "2i", 0.17, 0.6374, 0.4516], ["C", "2i", 0.1809, 0.8383, 0.3127], ["C", "2i", 0.2068, 0.773, 0.5162], ["C", "2i", 0.2139, 0.8782, 0.4474], ["C", "2i", 0.2578, 0.0234, 0.5139], ["C", "2i", 0.2822, 0.0635, 0.6488], ["C", "2i", 0.2816, 0.1281, 0.4451], ["C", "2i", 0.3259, 0.2008, 0.7081], ["C", "2i", 0.3273, 0.2635, 0.5094], ["C", "2i", 0.3677, 0.6219, 0.8997], ["C", "2i", 0.4503, 0.6634, 0.781], ["O", "2i", 0.0237, 0.8835, 0.8273], ["O", "2i", 0.0215, 0.336, 0.2804], ["O", "2i", 0.1063, 0.1895, 0.969], ["O", "2i", 0.1641, 0.4122, 0.072], ["O", "2i", 0.3001, 0.976, 0.0669], ["O", "2i", 0.3095, 0.4892, 0.8827], ["O", "2i", 0.3575, 0.7066, 0.9978], ["O", "2i", 0.4526, 0.5681, 0.6854], ["O", "2i", 0.5074, 0.789, 0.7917]], "relaxed_in": "r²SCAN+rVV10", "starting_structure": "a measured one from the Crystallography Open Database"}, "ground_state": {"method": "r²SCAN+rVV10", "program": "dft", "energy_above_hull_meV_per_atom": 178}, "notes_on_the_results": {"notes": ["By their coarse meshes of k-points, the list's energies can be several meV off.", "The polarisation is averaged over about 0.1 eV, and is negative since it favours the minority spin.", "Its volume ends 7% smaller and its cell's a ends 8% shorter than in the measured structure from which it began. The calculation leaves out thermal and zero-point expansion.", "The magnetic order is undecided, since the lowest states are too close to rank with confidence. One of them has opposed spins and no net moment, and the values are for another.", "This is the lowest state found from 13 collinear starts. The list's distances and energies, per Fe, are from rougher runs with fewer k-points, on the structure relaxed from parallel spins. With the full k-points, and relaxed only where that promised a gain, the best other state lies 0.3 meV per Fe higher. The list leaves out further states, from +14.2 up.", "Other spin states of Fe were relaxed from the one that is given, of a net 4 μB per Fe, with any net moment held. They kept its symmetry, so another distortion could lower them. The state without spin polarisation lies 831 meV per Fe higher. The state of 2 μB lies 670 meV per Fe higher.", "The ground state's Fermi level lies about 0.1 eV above a gap of about 1.4 eV, with 1 electron between them for every 77 atoms, and about 0.9 eV below a gap of about 0.5 eV, with 6 holes between them for every 77 atoms. It is a half-metal, with its gap in the majority spin. The polarisation's average reaches an edge of that gap, so the polarisation isn't a half-metal's 100% in the other spin, and the crystal may only be near one."]}}